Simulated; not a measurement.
{"formula": "Zn2InGa8", "space_group": "Cm", "property": "electric field gradients and quadrupole couplings", "method": {"name": "r²SCAN", "program": "dft", "known_error": "In our tests on 74 crystals, 83 quadrupole couplings of various elements lay typically 10% from the measured ones, and within 25% four times in five, though small ones can be far off."}, "notes": ["The gradients are for atoms at rest. Vzz is the tensor's principal value of largest size. A coupling is the size of eQVzz/h, for the isotope's tabulated quadrupole moment Q (Stone, IAEA, INDC(NDS)-0833, 2021). A site's number counts its element's sites in the structure's order.", "Spin–orbit coupling is left out, which can move the gradients at and beside In. In our tests it moved some heavy elements' by next to nothing, and Bi's in Bi₂Se₃ by over half."], "caution": "Some of these results are doubtful; see the notes after them.", "structure": {"cell": {"a": 6.203, "b": 11.548, "c": 6.552, "beta": 117.56}, "sites": [["Zn", "4b", 0, 0.1132, 0], ["In", "2a", 0.318, 0, 0.5258], ["Ga", "2a", 0.8047, 0, 0.2225], ["Ga", "2a", 0.7984, 0, 0.6084], ["Ga", "4b", 0.2768, 0.2641, 0.6204], ["Ga", "4b", 0.3422, 0.259, 0.2548], ["Ga", "4b", 0.3989, 0.1213, 0.9592]], "relaxed_in": "r²SCAN", "starting_structure": "a calculated one from the Alexandria database"}, "values": {"sites": {"Zn": {"Vzz_1e21_V_per_m2": 2.25, "asymmetry": 0.65, "isotope": "67Zn", "quadrupole_coupling_size_MHz": 6.64, "highest_NQR_line_MHz": 1.86}, "In": {"Vzz_1e21_V_per_m2": -9.07, "asymmetry": 0.42, "isotope": "115In", "quadrupole_coupling_size_MHz": 169, "highest_NQR_line_MHz": 27.8}, "Ga1": {"Vzz_1e21_V_per_m2": -3.25, "asymmetry": 0.3, "Vzz_axis": "towards a neighbouring Ga", "isotope": "69Ga", "quadrupole_coupling_size_MHz": 13.5, "highest_NQR_line_MHz": 6.83}, "Ga2": {"Vzz_1e21_V_per_m2": 4.28, "asymmetry": 0.79, "Vzz_axis": "towards a neighbouring In", "isotope": "69Ga", "quadrupole_coupling_size_MHz": 17.7, "highest_NQR_line_MHz": 9.71}, "Ga3": {"Vzz_1e21_V_per_m2": 6.11, "asymmetry": 0.84, "Vzz_axis": "at 88° to its shortest bond (to Ga)", "isotope": "69Ga", "quadrupole_coupling_size_MHz": 25.3, "highest_NQR_line_MHz": 14.0}, "Ga4": {"Vzz_1e21_V_per_m2": -4.54, "asymmetry": 0.29, "Vzz_axis": "at 32° to its shortest bond (to Ga)", "isotope": "69Ga", "quadrupole_coupling_size_MHz": 18.8, "highest_NQR_line_MHz": 9.51}, "Ga5": {"Vzz_1e21_V_per_m2": 3.65, "asymmetry": 0.79, "Vzz_axis": "at 84° to its shortest bond (to Ga)", "isotope": "69Ga", "quadrupole_coupling_size_MHz": 15.1, "highest_NQR_line_MHz": 8.3}}}, "ground_state": {"method": "r²SCAN", "program": "dft", "energy_above_hull_meV_per_atom": 64, "magnetic_order": "none"}, "notes_on_the_results": {"notes": ["At Ga5, a coarser mesh of k-points changes the gradient by 5%.", "By Löwdin's projections, Ga2's p orbital along the axis of Vzz holds 0.66 electrons, and the two across it 0.76 each on average; Ga3's p orbital along the axis of Vzz holds 0.56 electrons, and the two across it 0.73 each on average; Ga4's p orbital along the axis of Vzz holds 0.76 electrons, and the two across it 0.68 each on average. These counts move charge from anions to cations, so they compare only between sites with like neighbours, and to about 0.03 electron. In our tests an imbalance of under 0.2 electron followed the gradient poorly.", "At Zn and In, a coarser mesh of k-points may change the gradient by up to a quarter, or by 0.04 × 10²¹ V/m² where it is small.", "Where the asymmetry is near 1, Vzz's sign and axis say little.", "The remaining notes are on the crystal's structure and ground state.", "The crystal's relaxation moved far from the starting structure."]}, "run_times": {"this_property": ["r²SCAN single point with electric field gradients, 2 runs (11 atoms): 28 s (8×8×8 k-mesh) and 45 s (10×10×10 k-mesh) on 16 vCPUs (AMD EPYC).", "r²SCAN single point (11 atoms, 8×8×8 k-mesh): 39 s on 16 vCPUs (AMD EPYC).", "Together these used 30 vCPU-minutes."]}}